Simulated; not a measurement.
{"formula": "ZrVO4", "space_group": "I4_1md", "property": "band gap and magnetic moments under pressure", "method": {"name": "r²SCAN+U (U = 1 eV on V), from cells of slightly less and more volume with the shape and atoms relaxed, at 0 K", "program": "dft", "known_error": "In our tests of r²SCAN on nine mostly stiff crystals without moments, the gap's dE/d ln V was on average 1.0 eV from the measured one and its dE/dP 7 meV per GPa, though a soft crystal's error per GPa can be many times that, and those tests say nothing of a magnet's slopes."}, "notes": ["The remaining notes are on the crystal's structure and ground state.", "r²SCAN+U can choose the wrong magnetic order, or give one to a crystal that really has none.", "A U can give moments to a compound with one d electron that really has none, as it does the metal SrVO₃, and VO₂, whose ions really pair."], "caution": "Some of these results are doubtful; see the notes after them.", "structure": {"cell": {"a": 6.662, "c": 6.137}, "sites": [["Zr", "4a", 0, 0, 0], ["V", "4a", 0, 0, 0.4998], ["O", "8b", 0, 0.1919, 0.2729], ["O", "8b", 0, 0.1971, 0.7344]], "relaxed_in": "r²SCAN+U (U = 1 eV on V)", "starting_structure": "a calculated one from the Alexandria database"}, "values": {"gap_slope_with_pressure_meV_per_GPa": -7.9, "gap_slope_with_log_volume_eV": 1.7, "least_direct_gap_slope_with_log_volume_eV": 1.46, "log_moment_slope_with_log_volume": 0.41, "hydrostatic_bulk_modulus_GPa": 214}, "ground_state": {"method": "r²SCAN+U", "program": "dft", "energy_above_hull_meV_per_atom": 104, "band_gap_eV": 0.59, "magnetic_order": "ferromagnetic"}, "notes_on_the_results": {"notes": ["With 2% less and more volume (steps of 0.02 in ln V), and the shape and atoms relaxed, in the same magnetic order, the pressure changes by +4.49 and −4.06 GPa, which is a bulk modulus of 214 GPa. Each 1% of volume changes a by 0.40% and c by 0.19%.", "The r²SCAN+U gap changes by −33 meV when squeezed and by +35 meV when stretched, so dE/d ln V is 1.70 eV and dE/dP is −7.9 meV per GPa.", "The least direct gap changes by −29 meV when squeezed and by +30 meV when stretched, so its dE/d ln V is 1.46 eV and its dE/dP is −6.8 meV per GPa.", "The integral of the spin density's size, which is 0.20 μB per atom, changes by −0.78% when squeezed and by +0.84% when stretched, so d ln m/d ln V is 0.41. The net moment doesn't change.", "Its elastic constants didn't settle whether the structure is mechanically stable, and these results are for it with its symmetry kept.", "The remaining notes are on the crystal's structure and ground state.", "Another structure of this formula, one from Alexandria in space group P2/c, lies 98 meV per atom below the crystal."]}, "run_times": {"this_property": ["r²SCAN+U relaxation in a fixed cell, 5 runs (12 atoms, 256 k-points, spin-polarised): from 13 s (1 step) to 25 s (6 steps) on 16 vCPUs (AMD EPYC), summing to 94 s.", "r²SCAN+U single point with band energies, 3 runs (12 atoms, 256 k-points, bands at 40 k-points, spin-polarised): 10 to 14 s each on 16 vCPUs (AMD EPYC), summing to 38 s.", "Together these used 35 vCPU-minutes."]}}